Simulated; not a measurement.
{"formula": "Tl2VHCl6", "space_group": "P2_1/c", "property": "Bader charges", "method": {"name": "r²SCAN+U+rVV10 (U = 1 eV on V), with Bader's analysis of the density", "program": "our DFT code", "known_error": "In our tests on over 100 crystals, our DFT code's and VASP's mean charges of an element differed by 0.01 e in the median, and by about 0.3 e at most, in perchlorates, where our DFT code's match a calculation with all the electrons."}, "notes": ["Sites are numbered by element in the order of the structure's list, and are given only where an element's atoms differ by 0.05 e or more.", "A Bader charge is not an oxidation state: in a salt it's usually smaller, and in an alloy it also counts how the atoms share the space.", "Our own script averages the atoms' charges, and gives any maximum of the density on a bond between two like atoms of a non-metal or metalloid to those atoms.", "The values leave out spin–orbit coupling.", "The remaining notes are on the crystal's structure and ground state.", "In our tests on five chlorides and bromides, the gap in r²SCAN with a U was up to 1.5 eV too narrow.", "r²SCAN+U+rVV10 can choose the wrong magnetic order, or give one to a crystal that really has none."], "caution": "The crystal's structure or ground state is in some doubt; see the notes after the results.", "values": {"mean_charges_e": {"Tl": 0.78, "V": 1.77, "H": 0.41, "Cl": -0.62}, "charges_of_unlike_sites_e": {"Cl1": -0.66, "Cl2": -0.55, "Cl3": -0.66}, "mean_basin_volumes_Å3": {"Tl": 29.6, "V": 9.4, "H": 2.4, "Cl": 29.7}}, "structure": {"cell": {"a": 6.26, "b": 10.401, "c": 8.528, "beta": 112.72}, "sites": [["Tl", "4e", 0.4852, 0.2148, 0.6136], ["V", "2a", 0, 0, 0], ["H", "2b", 0.5, 0, 0], ["Cl", "4e", 0.11, 0.7192, 0.5338], ["Cl", "4e", 0.2675, 0.0382, 0.8549], ["Cl", "4e", 0.2864, 0.0502, 0.2693]], "relaxed_in": "r²SCAN+U+rVV10 (U = 1 eV on V)", "starting_structure": "a calculated one from the Alexandria database"}, "ground_state": {"method": "r²SCAN+U+rVV10", "program": "our DFT code", "energy_above_hull_meV_per_atom": 29, "magnetic_order": "ferromagnetic", "kind_of_order_is_decided_in_this_method": false}, "notes_on_the_results": {"notes": ["The basins leave out 3% of the cell, where the density is under 0.001 electrons per bohr³.", "The remaining notes are on the crystal's structure and ground state.", "The crystal's relaxation moved far from the starting structure.", "The magnetic order is undecided, since the lowest states are too close to rank with confidence.", "The gap depends on the order: in r²SCAN+U+rVV10 and on the same k-points, another state, with opposed spins and no net moment, has a gap that is 0.09 eV wider."]}, "run_times": {"this_property": ["Our DFT code, r²SCAN+U+rVV10 single point with Bader charges (20 atoms, 96 k-points, spin-polarised): 61 s on 16 vCPUs (Intel Xeon)."]}}